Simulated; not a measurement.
{"formula": "K2CuIBr6", "space_group": "I4/mmm", "property": "relaxed structure and formation energy", "method": {"name": "r²SCAN+rVV10", "program": "dft"}, "notes": ["A learned potential took the relaxation's first steps, and DFT finished it. No distortion of lower symmetry was looked for, except any that an order of spins or orbitals brings, so the crystal may be unstable against one.", "The values with spin–orbit coupling rest on a further run, with no atom moved. All the others leave it out.", "The hull is built from a list of measured and predicted phases of these elements, in the same method. Most of those were relaxed by a learned potential and then loosely by DFT, which in a few left the potential's cell as it was.", "In our tests the cohesive energies of 22 transition metals missed by 0.4 eV per atom on average, and a compound carries its elements' errors in proportion.", "A label such as Br1 counts that element's sites, in the structure's order.", "The formation energy is relative to bcc K, fcc Cu, solid I₂ and solid Br₂.", "Our list of phases has no other structure of this formula, so none was compared.", "Its two gaps alone don't show whether spin–orbit coupling has inverted the bands.", "r²SCAN+rVV10 puts Cu's and Ag's filled d levels too high, so such a compound's gap is typically 1 to 2 eV too narrow, and can close.", "With spin–orbit coupling a gap in r²SCAN+rVV10 is usually too narrow, unless the bands are inverted, so it needn't be nearer the real one than the gap without."], "caution": "Some of these results are doubtful; see the notes after them.", "values": {"formation_energy_eV_per_atom": -0.86, "energy_above_hull_meV_per_atom": 94, "cohesive_energy_eV_per_atom": 2.49, "band_gap_eV": 0.25, "gap_is_direct": false, "least_direct_gap_eV": 0.35, "density_g_per_cm3": 3.69, "volume_Å3_per_atom": 33.68, "magnetic_order": "none", "formation_energy_with_spin_orbit_eV_per_atom": -0.86, "band_gap_with_spin_orbit_eV": 0.15, "least_direct_gap_with_spin_orbit_eV": 0.28, "dimensions_of_bonding": 3, "is_polar": false, "nearest_neighbours_Å": {"Cu–Br": 2.34, "I–Br": 2.75, "K–Br": 3.86}, "neighbours": {"K": "12 Br (4 at 3.86 and 8 at 3.95 Å) [KBr₁₂ cuboctahedron]", "Cu": "6 Br (2 at 2.34 and 4 at 2.66 Å, the nearest two 180° apart) [CuBr₆ octahedron, uneven bonds]", "I": "4 Br at 2.75 Å [IBr₄ square]", "Br1": "1 Cu at 2.34 Å and 4 K at 3.86 Å", "Br2": "1 Cu at 2.66 Å, 1 I at 2.75 Å (Cu–Br–I 180°) and 4 K at 3.95 Å"}, "lowest_mixture_of_other_formulas": [{"formula": "KIBr2", "space_group": "P2_1/c", "share_of_atoms": 0.4, "formation_energy_eV_per_atom": -1.054, "structure_is_by_analogy": true}, {"formula": "KCuBr3", "space_group": "P2_1/c", "share_of_atoms": 0.25, "formation_energy_eV_per_atom": -1.048, "structure_is_by_analogy": true}, {"formula": "KBr3", "space_group": "Pnma", "share_of_atoms": 0.2, "formation_energy_eV_per_atom": -1.036, "structure_is_by_analogy": true}, {"formula": "CuBr2", "space_group": "C2/m", "share_of_atoms": 0.15, "formation_energy_eV_per_atom": -0.422, "structure_is_from": "the Materials Project"}], "energy_above_that_mixture_meV_per_atom": 94}, "structure": {"cell": {"a": 7.652, "c": 11.505}, "sites": [["K", "4d", 0, 0.5, 0.25], ["Cu", "2a", 0, 0, 0], ["I", "2b", 0, 0, 0.5], ["Br", "4e", 0, 0, 0.2033], ["Br", "8h", 0.2459, 0.2459, 0]], "relaxed_in": "r²SCAN+rVV10", "before_relaxation": {"source": "a calculated one from the Alexandria database", "space_group": "I4/mmm", "cell": {"a": 7.842, "c": 11.779}, "sites": [["K", "4d", 0, 0.5, 0.25], ["Cu", "2a", 0, 0, 0], ["I", "2b", 0, 0, 0.5], ["Br", "4e", 0, 0, 0.1987], ["Br", "8h", 0.2499, 0.2499, 0]]}}, "notes_on_the_results": {"notes": ["With a gap as narrow as this crystal's, r²SCAN+rVV10 can put the wrong valley lowest, as it does in Ge.", "Through its 6 Br, Cu shares corners with 4 I. Through its 4 Br, I shares corners with 4 Cu. That count leaves out K.", "No moments survive from a start with parallel spins.", "The band gap is indirect, from a point near k = (0, 0, 0.56) to Γ. The least direct gap lies at a point near k = (0, 0, 0.51). Here k is in the reciprocal axes of the conventional cell."], "on_the_method": {"known_error": "On compounds with a large volume per atom in our tests, it missed measured formation enthalpies by 0.06 eV per atom and volumes by 1.7% on average. Its competing phases and elements may have used any of our builds. Put on one zero, their energies agreed within 0.13 meV per atom in nine of ten, but about one magnetic run in fifty ended in another state."}}, "run_times": {"relaxation_and_ground_state": ["The learned potential PET-MAD, first guess at the structure, which DFT may not use (10 atoms): 20 s on 4 vCPUs (Intel Xeon).", "r²SCAN+rVV10 single point, 5 runs (10 atoms): from 13 s (128 k-points) to 23 s (3×3×3 k-mesh, spin-polarised) on 4 vCPUs (Intel Xeon), summing to 84 s.", "r²SCAN+rVV10 relaxation, 2 runs (10 atoms): 5 s (75 k-points, 6 steps) and 10 s (5×5×5 k-mesh, 2 steps) on 16 vCPUs.", "r²SCAN+rVV10 single point with band energies (10 atoms, 75 k-points, bands at 60 k-points): 7 s on 16 vCPUs (Intel Xeon).", "r²SCAN+rVV10 single point with band energies, 2 runs (10 atoms, 75 k-points): 21 s (bands at 12 k-points) and 28 s (bands at 24 k-points) on 4 vCPUs (Intel Xeon).", "r²SCAN+rVV10+SOC single point with band energies, 2 runs (10 atoms, 75 k-points): 27 s (bands at 11 k-points) and 27 s (with a search for the band edges over many further k-points) on 16 vCPUs (Intel Xeon).", "Together these used 30 vCPU-minutes."]}}